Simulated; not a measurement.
{"formula": "Bi4Ge3O12", "space_group": "I-43d", "property": "relaxed structure and formation energy", "method": {"name": "r²SCAN", "program": "dft", "known_error": "On oxides and halides in our tests, it missed measured formation enthalpies by 0.07 eV per atom and volumes by 1% on average. Its competing phases and elements may have used one too. Put on one zero, their energies agreed within 0.13 meV per atom in nine of ten, but about one magnetic run in fifty ended in another state."}, "notes": ["A learned potential took the relaxation's first steps, and DFT finished it. No distortion of lower symmetry was looked for, except any that an order of spins or orbitals brings, so the crystal may be unstable against one.", "The values with spin–orbit coupling rest on a further run, with no atom moved. All the others leave it out. In our tests on four compounds of Pb, formation energies lay 0.12 eV per atom below measured enthalpies on average without the coupling, and 0.03 below with it.", "The hull is built from a list of measured and predicted phases of these elements, in the same method. Most of those were relaxed by a learned potential and then loosely by DFT, which in a few left the potential's cell as it was.", "Without spin–orbit coupling, which lowers free atoms of Tl, Pb, Bi and Po, the cohesive energy is too high.", "The formation energy is relative to rhombohedral Bi, diamond Ge and O₂ molecules.", "Our list of phases has no other structure of this formula, so none was compared.", "With spin–orbit coupling a gap in r²SCAN is usually too narrow, so it needn't be nearer the real one than the gap without."], "caution": "Some of these results are doubtful; see the notes after them.", "structure": {"cell": {"a": 10.543}, "sites": [["Bi", "16c", 0.0865, 0.0865, 0.0865], ["Ge", "12a", 0.375, 0, 0.25], ["O", "48e", 0.0383, 0.1237, 0.6804]], "relaxed_in": "r²SCAN", "before_relaxation": {"source": "a measured one from the Crystallography Open Database", "space_group": "I-43d", "cell": {"a": 10.524}, "sites": [["Bi", "16c", 0.0875, 0.0875, 0.0875], ["Ge", "12a", 0.375, 0, 0.25], ["O", "48e", 0.0377, 0.1233, 0.6805]]}}, "values": {"formation_energy_eV_per_atom": -1.602, "energy_above_hull_meV_per_atom": 0, "cohesive_energy_eV_per_atom": 4.49, "band_gap_eV": 4.18, "gap_is_direct": false, "least_direct_gap_eV": 4.21, "density_g_per_cm3": 7.06, "volume_Å3_per_atom": 15.42, "magnetic_order": "none", "formation_energy_with_spin_orbit_eV_per_atom": -1.499, "band_gap_with_spin_orbit_eV": 3.71, "least_direct_gap_with_spin_orbit_eV": 3.76, "dimensions_of_bonding": 3, "is_polar": false, "nearest_neighbours_Å": {"Ge–O": 1.75, "Bi–O": 2.18}, "neighbours": {"Bi": "6 O (3 at 2.18 and 3 at 2.61 Å)", "Ge": "4 O at 1.75 Å [GeO₄ tetrahedron, angles 106 to 117°]", "O": "1 Ge at 1.75 Å and 2 Bi at 2.18 and 2.61 Å"}, "shortest_distances_of_other_pairs_Å": {"Bi–Ge": 3.61, "Bi–Bi": 3.9}, "lowest_mixture_of_other_formulas": [{"formula": "Bi2GeO5", "space_group": "Cmc2_1", "share_of_atoms": 0.842, "formation_energy_eV_per_atom": -1.532, "structure_is_from": "the Materials Project"}, {"formula": "GeO2", "space_group": "P4_2/mnm", "share_of_atoms": 0.158, "formation_energy_eV_per_atom": -1.818, "structure_is_from": "the Materials Project"}], "energy_above_that_mixture_meV_per_atom": -25}, "measured": ["Measured at an unlisted temperature: a = 10.524 Å (Kristallografiya 35, 361, 1990; COD 1536787). The relaxed volume is 0.5% larger. In the measured cell, the relaxed fractional coordinates put every atom within 0.02 Å of its measured place.", "The measured highest Raman-active phonon that isn't an LO mode is 816 cm⁻¹, at room temperature, by Raman scattering, on a single crystal (Pylypets et al., arXiv:2410.20983, 2024).", "The measured static permittivity is 16.4, at room temperature, by dielectric measurements at varied frequency, on a single crystal (Sirdeshmukh and Reddy, Bulletin of Materials Science, 1980).", "The measured electronic permittivity is 4.33, at room temperature, by infrared reflectivity, on a single crystal (Pylypets et al., arXiv:2410.20983, 2024).", "The measured refractive index is 2.109, for light of 589 nm (quoted by Fernandez et al., Scientific Reports, 2020).", "Measured: band gap 4.1 eV (eulytite, 298 K, approximate value).", "Measured: band gap 4.1 eV (eulytite, 298 K, approximate).", "Measured: density 7.2 g/cm³.", "Measured: density 7.1 g/cm³ (single crystal).", "Measured: density 7.13 g/cm³ (undoped).", "Measured: volume 15.22 Å³/atom (diffraction).", "Measured: volume 15.34 Å³/atom (diffraction)."], "notes_on_the_results": {"notes": ["Through its 6 O, Bi shares edges with 3 Bi, and corners with 6 Ge. Through its 4 O, Ge shares corners with 8 Bi.", "The relaxed crystal is itself among the listed phases, one from the Materials Project, and the Materials Project or the COD lists a sample in its space group.", "No moments survive from a start with parallel spins.", "The band gap is indirect, from H to a point near k = (0.73, 0.07, 0). At their nearest, the two edges' k-points lie 0.16 Å⁻¹ apart. The least direct gap lies at a point near k = (0.8, 0, 0). Here k is in the reciprocal axes of the conventional cell.", "Its band edges weren't searched for again with spin–orbit coupling, so its gap with that may be too wide.", "Without spin–orbit coupling, a wide gap in r²SCAN of an oxide of Bi is typically within about 10% of the measured edge of absorption."]}, "run_times": {"relaxation_and_ground_state": ["The learned potential PET-MAD, first guess at the structure, which DFT may not use (38 atoms): 11 s on 4 vCPUs (AMD EPYC).", "r²SCAN single point, 3 runs (38 atoms): from 28 s (3×3×3 k-mesh, spin-polarised) to 68 s (4×4×4 k-mesh) on 4 vCPUs, summing to 2.3 min.", "r²SCAN relaxation (38 atoms, 3×3×3 k-mesh, 6 steps): 79 s on 4 vCPUs (Intel Xeon Platinum 8375C).", "r²SCAN single point with band energies, 2 runs (38 atoms, 3×3×3 k-mesh): 8 s (bands at 11 k-points) and 14 s (bands at 23 k-points) on 16 vCPUs (AMD EPYC).", "r²SCAN+SOC single point with band energies, 2 runs (38 atoms, 3×3×3 k-mesh, bands at 10 k-points): 29 s to 2.7 min each on 16 vCPUs.", "Together these used 72 vCPU-minutes."]}}